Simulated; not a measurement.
{"formula": "Ca2CrN3", "space_group": "P-1", "property": "infrared spectrum", "method": {"name": "r²SCAN, from the harmonic vibrations at Γ and the Born charges", "program": "dft", "known_error": "In our tests of r²SCAN on 200 measured infrared and Raman lines of 41 crystals, half of the frequencies were within 1.6% and nine in ten within 7%, soft ones worst, but no intensity was compared with a measurement."}, "notes": ["By symmetry, the optical modes are 18Ag, seen in Raman spectra alone; and 15Au, seen in infrared spectra alone.", "The lines are at their harmonic, transverse frequencies. Stability away from Γ wasn't calculated. Intensities are areas, averaged over directions and for a mole of the formula as it's written. A relative one has the largest as 100, and is null where symmetry forbids the line. Only the main shares of the kinetic energy are given. A line with no motion named may still stretch bonds."], "structure": {"cell": {"a": 5.528, "b": 5.698, "c": 6.299, "alpha": 72.66, "beta": 67.87, "gamma": 63.8}, "sites": [["Ca", "2i", 0.0882, 0.186, 0.1749], ["Ca", "2i", 0.3435, 0.5523, 0.3011], ["Cr", "2i", 0.3546, 0.0592, 0.6885], ["N", "2i", 0.1083, 0.3659, 0.7455], ["N", "2i", 0.3094, 0.9001, 0.4921], ["N", "2i", 0.406, 0.8289, 0.9248]], "relaxed_in": "r²SCAN", "starting_structure": "a measured one from the Crystallography Open Database"}, "values": {"infrared_active_lines": 15, "strongest_line_cm-1": 802, "its_intensity_km_per_mol": 1940, "total_intensity_km_per_mol": 5824, "highest_polar_longitudinal_frequency_cm-1": 941, "lines": [{"frequency_cm-1": 135, "symmetry": "Ag", "relative_intensity": null, "raman_active": true, "kinetic_energy": "Ca 71%, N 26%"}, {"frequency_cm-1": 165, "symmetry": "Au", "relative_intensity": 9, "raman_active": false, "kinetic_energy": "Ca 70%, N 17%"}, {"frequency_cm-1": 174, "symmetry": "Ag", "relative_intensity": null, "raman_active": true, "kinetic_energy": "Ca 70%, N 20%"}, {"frequency_cm-1": 182, "symmetry": "Au", "relative_intensity": 4, "raman_active": false, "kinetic_energy": "Ca 90%"}, {"frequency_cm-1": 186, "symmetry": "Ag", "relative_intensity": null, "raman_active": true, "kinetic_energy": "N 43%, Ca 40%, Cr 16%", "motion": "turns Cr₂N₆ groups"}, {"frequency_cm-1": 195, "symmetry": "Ag", "relative_intensity": null, "raman_active": true, "kinetic_energy": "Ca 93%"}, {"frequency_cm-1": 212, "symmetry": "Au", "relative_intensity": 22, "raman_active": false, "kinetic_energy": "Ca 63%, N 27%"}, {"frequency_cm-1": 220, "symmetry": "Ag", "relative_intensity": null, "raman_active": true, "kinetic_energy": "Ca 96%"}, {"frequency_cm-1": 223, "symmetry": "Au", "relative_intensity": 10, "raman_active": false, "kinetic_energy": "Ca 66%, N 21%"}, {"frequency_cm-1": 233, "symmetry": "Ag", "relative_intensity": null, "raman_active": true, "kinetic_energy": "N 46%, Cr 30%, Ca 24%", "motion": "turns Cr₂N₆ groups"}, {"frequency_cm-1": 236, "symmetry": "Ag", "relative_intensity": null, "raman_active": true, "kinetic_energy": "Ca 86%"}, {"frequency_cm-1": 244, "symmetry": "Au", "relative_intensity": 25, "raman_active": false, "kinetic_energy": "Ca 45%, N 38%, Cr 17%"}, {"frequency_cm-1": 265, "symmetry": "Ag", "relative_intensity": null, "raman_active": true, "kinetic_energy": "Ca 43%, N 35%, Cr 22%"}, {"frequency_cm-1": 270, "symmetry": "Au", "relative_intensity": 9, "raman_active": false, "kinetic_energy": "Ca 66%, N 34%"}, {"frequency_cm-1": 274, "symmetry": "Ag", "relative_intensity": null, "raman_active": true, "kinetic_energy": "Ca 62%, N 24%"}, {"frequency_cm-1": 280, "symmetry": "Au", "relative_intensity": 15, "raman_active": false, "kinetic_energy": "Ca 46%, N 42%"}, {"frequency_cm-1": 325, "symmetry": "Au", "relative_intensity": 0, "raman_active": false, "kinetic_energy": "N 77%", "motion": "bends Cr₂N₆ groups"}, {"frequency_cm-1": 329, "symmetry": "Ag", "relative_intensity": null, "raman_active": true, "kinetic_energy": "N 58%, Cr 38%", "motion": "bends Cr₂N₆ groups"}, {"frequency_cm-1": 343, "symmetry": "Au", "relative_intensity": 2, "raman_active": false, "kinetic_energy": "N 90%", "motion": "bends Cr₂N₆ groups"}, {"frequency_cm-1": 380, "symmetry": "Ag", "relative_intensity": null, "raman_active": true, "kinetic_energy": "N 73%, Cr 20%", "motion": "bends Cr₂N₆ groups"}, {"frequency_cm-1": 406, "symmetry": "Au", "relative_intensity": 1, "raman_active": false, "kinetic_energy": "N 81%, Cr 17%", "motion": "bends Cr₂N₆ groups"}, {"frequency_cm-1": 423, "symmetry": "Ag", "relative_intensity": null, "raman_active": true, "kinetic_energy": "N 85%", "motion": "bends Cr₂N₆ groups"}, {"frequency_cm-1": 443, "symmetry": "Ag", "relative_intensity": null, "raman_active": true, "kinetic_energy": "N 82%, Cr 17%", "motion": "bends Cr₂N₆ groups"}, {"frequency_cm-1": 465, "symmetry": "Au", "relative_intensity": 6, "raman_active": false, "kinetic_energy": "N 76%, Cr 23%", "motion": "bends Cr₂N₆ groups"}, {"frequency_cm-1": 500, "symmetry": "Ag", "relative_intensity": null, "raman_active": true, "kinetic_energy": "N 72%, Cr 27%", "motion": "bends Cr₂N₆ groups"}, {"frequency_cm-1": 520, "symmetry": "Au", "relative_intensity": 6, "raman_active": false, "kinetic_energy": "N 84%", "motion": "stretches Cr–N"}, {"frequency_cm-1": 595, "symmetry": "Ag", "relative_intensity": null, "raman_active": true, "kinetic_energy": "N 76%, Cr 24%", "motion": "stretches Cr–N antisymmetrically"}, {"frequency_cm-1": 740, "symmetry": "Ag", "relative_intensity": null, "raman_active": true, "kinetic_energy": "N 85%", "motion": "stretches Cr–N symmetrically"}, {"frequency_cm-1": 748, "symmetry": "Au", "relative_intensity": 22, "raman_active": false, "kinetic_energy": "N 73%, Cr 27%", "motion": "stretches Cr–N"}, {"frequency_cm-1": 802, "symmetry": "Au", "relative_intensity": 100, "raman_active": false, "kinetic_energy": "N 77%, Cr 23%", "motion": "stretches Cr–N antisymmetrically"}, {"frequency_cm-1": 822, "symmetry": "Ag", "relative_intensity": null, "raman_active": true, "kinetic_energy": "N 71%, Cr 28%", "motion": "stretches Cr–N antisymmetrically"}, {"frequency_cm-1": 856, "symmetry": "Au", "relative_intensity": 67, "raman_active": false, "kinetic_energy": "N 86%", "motion": "stretches Cr–N"}, {"frequency_cm-1": 914, "symmetry": "Ag", "relative_intensity": null, "raman_active": true, "kinetic_energy": "N 87%", "motion": "stretches Cr–N symmetrically"}]}, "ground_state": {"method": "r²SCAN", "program": "dft", "energy_above_hull_meV_per_atom": 0, "magnetic_order": "none"}, "notes_on_the_results": {"notes": ["The Born charges, as means over directions and each element's atoms, are 2.57 for Ca, 1.87 for Cr and −2.33 for N.", "The remaining notes are on the crystal's structure and ground state.", "At its size, the gap in r²SCAN is typically 20 to 40% too narrow, by our tests, and can be under half the real one."]}, "run_times": {"this_property": ["r²SCAN DFPT Γ-point phonons, permittivity and Born charges with their ground state (12 atoms, 168 k-points, further k-points of its own for the field's response): 59 s on 16 vCPUs (AMD EPYC)."]}}